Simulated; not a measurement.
{"formula": "C10H6B2N4F4", "space_group": "C2/m", "property": "effective masses", "method": {"name": "r²SCAN+rVV10 without spin–orbit coupling or phonons, as the bare bands' conductivity masses, averaged over each edge's carriers at 300 K", "program": "The DFT code and BoltzTraP2 26.3.1"}, "notes": ["A carrier's mass is the harmonic mean over directions.", "The distance to the next band is the least at one k-point, among the states within 0.1 eV of the edge.", "Values are capped at 50 mₑ. A heavier mass is only rough, and the interpolation's noise can make it far too light.", "Coordinates of k are in the reciprocal axes of the conventional cell.", "The remaining notes are on the crystal's structure and ground state.", "In a crystal of molecules, the gap in r²SCAN+rVV10 was typically 35 to 45% narrower than by G₀W₀ in our tests."], "structure": {"cell": {"a": 10.778, "b": 9.413, "c": 5.331, "beta": 103.02}, "sites": [["C", "4i", 0.1397, 0, 0.7063], ["C", "4i", 0.2114, 0, 0.5624], ["C", "4i", 0.2952, 0, 0.3944], ["C", "8j", 0.1533, 0.3824, 0.7062], ["H", "4i", 0.0739, 0, 0.8284], ["H", "8j", 0.1666, 0.2704, 0.6791], ["B", "4g", 0, 0.3304, 0], ["N", "8j", 0.0768, 0.428, 0.8541], ["F", "8j", 0.0825, 0.246, 0.1736]], "relaxed_in": "r²SCAN+rVV10", "starting_structure": "a measured one from the Crystallography Open Database"}, "values": {"electron_mass_mₑ": 4.0, "electron_masses_by_direction_mₑ": {"at 26° from c": 2.1, "along b": 6.2, "at 11° from [101]": 8.9}, "electron_density_of_states_mass_mₑ": 4.8, "effective_density_of_conduction_states_at_300_K_per_cm3": 2.6e+20, "conduction_bottom_at": "zone-boundary point k = (1, 0, 0)", "distance_to_the_next_conduction_band_eV": 0.4, "hole_mass_mₑ": 3.2, "hole_masses_by_direction_mₑ": {"at 17° from a": 1.1, "at 17° from the normal to the ab plane": 14, "along b": "over 50"}, "hole_density_of_states_mass_mₑ": 15, "effective_density_of_valence_states_at_300_K_per_cm3": 1.4e+21, "valence_top_at": "zone-boundary point k = (0.5, 0.5, 0)", "distance_to_the_next_valence_band_eV": 0.22}, "ground_state": {"method": "r²SCAN+rVV10", "program": "dft", "energy_above_hull_meV_per_atom": 389, "magnetic_order": "none"}, "notes_on_the_results": {"notes": ["Holes, whose edge lies at the zone-boundary point k = (0.5, 0.5, 0): 1.15 mₑ at 17° from a, 14.1 at 17° from the normal to the ab plane and 290 along b, with a harmonic mean of 3.19. Their density-of-states mass, with all bands and valleys, is 14.8 mₑ. At the edge's own wavevector, the next band lies 0.68 eV lower. Among the states within 0.1 eV of the edge, that vertical distance falls to about 0.22 eV.", "The remaining notes are on the crystal's structure and ground state.", "Its volume ends 6% smaller than in the measured structure from which it began. The calculation leaves out thermal and zero-point expansion."], "on_the_method": {"known_error": "We have no test on crystals of molecules or on bands as narrow as its electrons' and holes', whose masses depend strongly on the functional, and whose real carriers often hop as small polarons."}}, "run_times": {"this_property": ["r²SCAN+rVV10 single point with band energies, 5 runs (26 atoms, 40 k-points): from 10 s (bands at 67 k-points) to 17 s (bands at 320 k-points) on 16 vCPUs (AMD EPYC), summing to 70 s.", "BoltzTraP2, band interpolation and Boltzmann transport (26 atoms, 5 bands, 587 irreducible k-points): 7 s on 4 vCPUs (AMD EPYC).", "Together these used 19 vCPU-minutes."]}}